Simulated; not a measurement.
{"formula": "Nb6AlTe", "space_group": "Pm-3", "property": "phonon-limited electrical resistivity", "method": {"name": "Harmonic phonons and their coupling to the electrons by linear response in r²SCAN, without spin–orbit coupling, and then the Boltzmann equation, whose result our own script scales to the converged plasma energy", "program": "dft", "known_error": "In our tests it gave 0.35 to 1.6 times the measured resistivities of 37 compounds, and typically 0.85 times."}, "notes": ["The mesh of phonons stands for a supercell 16 Å wide. The electrons' smearing of 0.4 eV, with which the phonons were calculated, can hide a weak charge-density wave. For the sums over the Fermi surface, the phonons and their coupling were interpolated onto a much denser mesh.", "In our tests on 20 superconductors, λ in r²SCAN was typically 1.5 times the value inferred from experiment."], "caution": "Some of these results are doubtful; see the notes after them.", "values": {"resistivity_300K_microohm_cm": 180, "resistivity_rise_300K_percent_per_K": 0.37, "resistivity_77K_microohm_cm": 26, "resistivity_of_8nm_wire_along_best_of_three_axes_300K_microohm_cm": 200, "current_weighted_mean_free_path_300K_nm": 1.0, "drude_lifetime_300K_fs": 3.1, "electronic_thermal_conductivity_by_wiedemann_franz_300K_W_per_m_K": 4.0, "plasma_energy_eV": 2.9, "root_mean_square_fermi_speed_1e6_m_per_s": 0.2, "states_of_both_spins_at_fermi_level_per_eV_per_atom": 1.53, "electron_phonon_coupling_lambda": 1.51, "transport_electron_phonon_coupling": 1.55, "phonon_energy_below_which_half_of_the_transport_coupling_lies_meV": 19, "phonon_energy_below_which_half_of_the_resistivity_at_77K_lies_meV": 17}, "structure": {"cell": {"a": 5.229}, "sites": [["Nb", "6f", 0.2459, 0, 0.5], ["Al", "1a", 0, 0, 0], ["Te", "1b", 0.5, 0.5, 0.5]], "relaxed_in": "r²SCAN", "starting_structure": "a guess, made by putting other elements into another crystal's structure, and relaxing or resizing it with learned potentials"}, "ground_state": {"method": "r²SCAN", "program": "dft", "energy_above_hull_meV_per_atom": 0, "magnetic_order": "none"}, "notes_on_the_results": {"notes": ["The density of states is averaged over much less than 0.1 eV, and a mean over that range differs from it.", "In μΩ cm, the resistivity is 1207 times the transport coupling, λ_tr, over the square of the plasma energy in eV, times 0.95 for how fully 300 K excites the phonons, and times 0.88 for the rest: the current favours the states that scatter least, and the bands change within kT of the Fermi level. The rise with temperature and the value at 77 K are by Ziman's formula, which at 77 K lay 10 to 80% above the full Boltzmann equation in our tests.", "The mean free path is so short that a real crystal's resistivity would begin to saturate, below the value given. The wire is a square one along an edge of the cubic cell, whose walls scatter every electron diffusely. Wires in other directions may differ: in our two tests on cubic metals, they gave up to 7% more in NiAl, and about twice as much in ReO₃.", "The mean free path isn't scaled to the converged plasma energy, and its convergence with the mesh for the Fermi surface wasn't checked. With an eighth of the points on the mesh for the Fermi surface, the resistivity comes out 3% lower, and the wire's differs by 2%. The full mesh's density of states is within 3% of the converged one. The phonons' own mesh wasn't refined. The phonons were calculated directly at none of the wavevectors that would double the primitive cell, so an instability there could be missed.", "Its λ is over 1.3, and one so large is often overstated. In our test, three compounds with one got about two to four times the λ that measurements give. The resistivity rises with λ. The Fermi level lies on a narrow peak, where the density of states is 53% above its mean over about 0.2 eV either way. The smeared phonons don't feel that peak, and scattering would wash it out, so λ may be too high. Spin fluctuations are left out, and if they are strong here they would add to the resistivity."]}, "run_times": {"this_property": ["r²SCAN single point, 2 runs (8 atoms): 4 s (54 k-points) and 10 s (686 k-points) on 4 vCPUs (Intel Xeon).", "r²SCAN relaxation (8 atoms, 250 k-points, 3 steps): 8 s on 4 vCPUs (Intel Xeon).", "r²SCAN DFPT electron–phonon coupling with its ground state, Boltzmann resistivity and Eliashberg equations (8 atoms, 6×6×6 k-mesh, 3×3×3 q-mesh, 16×16×16 fine k- and q-mesh): 4.9 min on 60 vCPUs (Intel Xeon).", "Together these used 5.0 vCPU-hours."]}}